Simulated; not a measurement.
{"formula": "AgInSe2", "space_group": "I-42d", "property": "core-level binding energy in X-ray photoemission", "of": {"line": "In 3d5/2"}, "method": {"name": "HSE06 without the valence electrons' spin–orbit coupling, with a core electron taken out of one atom in a supercell of 64 atoms, and the valence electrons relaxed (ΔSCF)", "program": "dft", "known_error": "In our tests without moments, this calculation in HSE06 put 15 measured lines of elements past Ti too low by 0.4 to 2.8 eV, so only differences between one element's crystals should be set against measurements."}, "notes": ["The hole leaves the supercell charged. The DFT code adds 0.20 eV for its periodic images, with the electrons' permittivity of 8.4 to 8.6 that it gives in r²SCAN.", "Counted from the valence band's top, an energy tells as much of that top as of the atom's charge, and a spectrum that is counted from the Fermi level would lie higher.", "The energies are the calculation's own, with no measured line to set their scale. In the supercell, the DFT code's search for a lower state of the electrons was off. Satellites, vibrations and surfaces are left out.", "The remaining notes are on the crystal's structure and ground state.", "r²SCAN+rVV10 puts Cu's and Ag's filled d levels too high, so such a compound's gap is typically 0.6 to 1.1 eV too narrow, and can close."], "structure": {"cell": {"a": 6.117, "c": 11.803}, "sites": [["Ag", "4a", 0, 0, 0], ["In", "4b", 0, 0, 0.5], ["Se", "8d", 0.2555, 0.25, 0.125]], "relaxed_in": "r²SCAN+rVV10", "starting_structure": "a measured one from the Crystallography Open Database"}, "values": {"binding_energy_from_the_valence_band_top_eV": 441.55, "counted_from": "the valence band's top"}, "ground_state": {"method": "r²SCAN+rVV10", "program": "dft", "energy_above_hull_meV_per_atom": 0, "magnetic_order": "none"}, "notes_on_the_results": {"notes": ["The same calculation in plain r²SCAN gives 444.24 eV. Part of that difference is the core's own, and alike in all of the element's crystals."]}, "run_times": {"this_property": ["HSE06 single point (8 atoms, 72 k-points): 26 s on 16 vCPUs (AMD EPYC).", "r²SCAN DFPT permittivity and Born charges with their ground state (8 atoms, 147 k-points, 147-point k-mesh for the density and further k-points of its own for the field's response): 39 s on 16 vCPUs (AMD EPYC).", "pydefect, image-charge correction: 3 s on 4 vCPUs (AMD EPYC).", "HSE06 ΔSCF core-level binding energy from a ground state and a spin-polarised core-hole run (64 atoms, 9 k-points): 52 min on 32 vCPUs (Intel Xeon).", "r²SCAN+rVV10 single point (8 atoms, 72 k-points): 9 s on 4 vCPUs (AMD EPYC).", "r²SCAN single point (8 atoms, 72 k-points): 9 s on 4 vCPUs (AMD EPYC).", "r²SCAN ΔSCF core-level binding energy from a ground state and a spin-polarised core-hole run (64 atoms, 9 k-points): 3.0 min on 16 vCPUs (AMD EPYC).", "Together these used 29 vCPU-hours."]}}